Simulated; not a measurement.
{"formula": "IrZn2", "space_group": "Cmcm", "property": "plasma frequency and Fermi velocity", "method": {"name": "r²SCAN", "program": "The DFT code and BoltzTraP2 26.3.1", "known_error": "In our tests on 28 metals, its plasma frequencies missed the measured ones by 13% in the median and were mostly too high, most of all in the magnets Fe and FeSn, at 1.7 and 2.6 times the measured."}, "notes": ["BoltzTraP2 interpolated the bands from 429 irreducible k-points. The sums over the Fermi surface are at 300 K, without spin–orbit coupling. The plasma frequency is Drude's, unscreened. All electrons are taken to have one mean free path λ, which isn't calculated. Correlations that make electrons heavier are left out."], "structure": {"cell": {"a": 2.986, "b": 13.16, "c": 4.163}, "sites": [["Ir", "4c", 0, 0.1049, 0.25], ["Zn", "4c", 0, 0.4375, 0.25], ["Zn", "4c", 0, 0.7687, 0.25]], "relaxed_in": "r²SCAN", "starting_structure": "a calculated one from the Alexandria database"}, "values": {"plasma_frequency_eV": 5.22, "rms_fermi_velocity_1e5_m_per_s": 8.34, "resistivity_times_mean_free_path_1e-16_ohm_m2": 15.5, "lowest_plasma_frequency_eV": 4.09, "highest_plasma_frequency_eV": 6.9, "resistivity_times_mean_free_path_along_best_axis_1e-16_ohm_m2": 9.36, "resistivity_times_mean_free_path_along_worst_axis_1e-16_ohm_m2": 23.4}, "ground_state": {"method": "r²SCAN", "program": "dft", "energy_above_hull_meV_per_atom": 6, "magnetic_order": "none"}, "notes_on_the_results": {"notes": ["The plasma frequency is 6.90 eV along c, 4.16 along b and 4.09 along a, with a root mean square of 5.22. On their own k-mesh, these sums have 0.20 states per eV and atom at the Fermi level.", "The resistivity times λ is 9.36 × 10⁻¹⁶ Ω m² along c, 22.6 along a and 23.4 along b, with a harmonic mean of 15.5."]}, "run_times": {"this_property": ["r²SCAN single point with band energies, 2 runs (6 atoms, 560 k-points): 13 s (bands at 170 k-points) and 20 s (bands at 320 k-points) on 4 vCPUs (AMD EPYC).", "r²SCAN single point with band energies (6 atoms, 560 k-points, bands at 429 k-points): 6 s on 16 vCPUs (AMD EPYC).", "BoltzTraP2, band interpolation and Boltzmann transport, 2 runs (6 atoms, 4 bands): 10 s (170 irreducible k-points) and 13 s (429 irreducible k-points) on 4 vCPUs (AMD EPYC).", "Together these used 5.3 vCPU-minutes."]}}